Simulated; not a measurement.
{"formula": "Cu10Te4S13", "space_group": "Cm", "property": "self-trapping of a carrier as a small polaron", "of": {"carrier": "electron"}, "method": {"name": "r²SCAN supercell at one k-point, searched from several distortions in PBEsol, with the carrier's self-interaction avoided by taking its energy from an orbital of the distorted, neutral cell and its forces from a run with a twentieth of it", "program": "VASP 6.6.1, with our DFT code for the permittivities", "known_error": "In 34 cases in oxides and halides, of which only three were free holes, it agreed with measurement on whether a carrier traps itself."}, "notes": ["Only a few of the crystal's bonds and sites were distorted, so a trap elsewhere isn't ruled out.", "The values leave out spin–orbit coupling.", "The remaining notes are on the crystal's structure and ground state.", "r²SCAN puts Cu's and Ag's filled d levels too high, so such a compound's gap is typically 0.6 to 1.1 eV too narrow, and can close."], "values": {"trapping_energy_eV": 0.0}, "structure": {"cell": {"a": 10.142, "b": 14.619, "c": 8.914, "beta": 124.49}, "sites": [["Cu", "2a", 0, 0, 0], ["Cu", "2a", 0.4311, 0, 0.9897], ["Cu", "4b", 0.0952, 0.3742, 0.7456], ["Cu", "4b", 0.2147, 0.2545, 0.4976], ["Cu", "4b", 0.3305, 0.1098, 0.2265], ["Cu", "4b", 0.3356, 0.3747, 0.2451], ["Te", "2a", 0.2112, 0, 0.5283], ["Te", "2a", 0.6991, 0, 0.4696], ["Te", "4b", 0.4698, 0.2646, 0.9831], ["S", "2a", 0.2286, 0, 0.02], ["S", "2a", 0.7419, 0, 0.7711], ["S", "2a", 0.9631, 0, 0.2229], ["S", "4b", 0.0781, 0.3867, 0.9921], ["S", "4b", 0.1995, 0.2363, 0.7438], ["S", "4b", 0.3419, 0.1263, 0.4807], ["S", "4b", 0.3693, 0.3747, 0.5203], ["S", "4b", 0.453, 0.2401, 0.2453]], "relaxed_in": "r²SCAN", "starting_structure": "a calculated one from the Open Quantum Materials Database"}, "ground_state": {"method": "r²SCAN", "program": "our DFT code", "energy_above_hull_meV_per_atom": 19, "magnetic_order": "none"}, "notes_on_the_results": {"notes": ["The supercell has 54 atoms, and its images lie 10.1 Å apart. In that cell, at one mean-value k-point, away from Γ, VASP relaxed four starting distortions with PBEsol, in which none bound the electron, and then the likeliest of them with r²SCAN. In r²SCAN, at that k-point, the undistorted cell's lowest empty orbital is 40% on Te, 33% on S and 27% on Cu, counting only what lies within spheres about the atoms, which would miss much of it if it is s-like.", "No self-trapped electron was found. From the likeliest starting structure it spread too far to count as localised in both functionals, even when the forces that it exerts on the atoms were artificially increased. So the trapping energy is given as 0. A large polaron, wider than the cell, isn't ruled out.", "A starting distortion around a single atom was calculated for Te and Cu, and for no other element. A lower state may have been missed, since the starting structures covered two of the three sites of Te and two of the six sites of Cu."]}, "run_times": {"this_property": ["Our DFT code, r²SCAN DFPT Γ-point phonons, permittivity and Born charges with their ground state (27 atoms, 45 k-points, 135-point k-mesh for the density and further k-points of its own for the field's response): 14 min on 16 vCPUs (AMD EPYC)."]}}